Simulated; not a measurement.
{"formula": "KTlBr4", "space_group": "Pnna", "property": "spin–orbit splittings at the band edges", "method": {"name": "r²SCAN with spin–orbit coupling", "program": "dft", "known_error": "In our tests on 11 semiconductors with no atom heavier than tellurium, r²SCAN's split-off energies were typically 5% under the measured ones (in Carrier and Wei, arXiv:cond-mat/0403409), while its gaps are usually too narrow, and its spin splittings have had only one test against measurement (Sakano et al., arXiv:1205.3005)."}, "notes": ["The bands, and so the gap, were made self-consistent with spin–orbit coupling, with no atom moved.", "The crystal has an inversion, which with time reversal keeps every level twofold, so no band's spins are split.", "The remaining notes are on the crystal's structure and ground state.", "The gap of a halide in r²SCAN+rVV10 is typically 25 to 35% too narrow, by our tests.", "With spin–orbit coupling a gap in r²SCAN+rVV10 is usually too narrow, so it needn't be nearer the real one than the gap without."], "structure": {"cell": {"a": 7.927, "b": 10.193, "c": 10.382}, "sites": [["K", "4d", 0.1779, 0.25, 0.25], ["Tl", "4c", 0.25, 0, 0.676], ["Br", "8e", 0.0088, 0.5462, 0.3232], ["Br", "8e", 0.1421, 0.6968, 0.959]], "relaxed_in": "r²SCAN+rVV10", "starting_structure": "a calculated one from the Materials Project"}, "values": {"r²SCAN_gap_without_the_coupling_eV": 2.1, "r²SCAN_gap_with_the_coupling_eV": 1.98, "valence_top_at": "Γ", "conduction_bottom_at": "Γ", "valence_spin_splitting_meV": 0, "valence_spin_splitting_coefficient_α_eV_Å": 0, "conduction_spin_splitting_meV": 0, "conduction_spin_splitting_coefficient_α_eV_Å": 0}, "ground_state": {"method": "r²SCAN+rVV10", "program": "dft", "energy_above_hull_meV_per_atom": 0, "magnetic_order": "none"}, "notes_on_the_results": {"notes": ["Without the coupling, neither edge is a threefold level that lies clear of the other bands, so no split-off energy is given."]}, "run_times": {"this_property": ["r²SCAN single point (24 atoms, 3×3×3 k-mesh): 18 s on 4 vCPUs (AMD EPYC).", "r²SCAN single point (24 atoms, 54 k-points): 19 s on 16 vCPUs (AMD EPYC).", "r²SCAN single point with band energies, 2 runs (24 atoms, 3×3×3 k-mesh): 8 s (bands at 4 k-points) and 17 s (bands at 47 k-points) on 16 vCPUs (AMD EPYC).", "r²SCAN+SOC single point with band energies (24 atoms, 3×3×3 k-mesh, with a search for the band edges over many further k-points): 32 s on 16 vCPUs (AMD EPYC).", "Together these used 21 vCPU-minutes."]}}